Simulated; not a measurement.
{"step": "AlH2(hfac)* → AlH(hfac)* + H*", "abbreviations": {"hfac": "hexafluoroacetylacetonate, C5HO2F6"}, "face": "θ-CuAl₂(001)", "about": "Part of a network of reactions for the thermal atomic layer deposition of CuAl2 on itself. The slab was cut from the crystal at rev-vdW-DF2's lattice (a = 6.044, c = 4.870 Å), and is 7.1 Å thick, with its lowest 55% of atoms held and Al outermost. In rev-vdW-DF2 it had the lowest surface energy of 29 endings of 9 low-index faces that aren't polar, each in its smallest cell, at chemical potentials midway between those of the film's equilibria with its two neighbouring solids. In rev-vdW-DF2's tests of this slab with Cl, CO and an adatom, a finer k-mesh than the energies' moved an energy of adsorption by up to 0.07 eV (5.8%), a wider cell (where the site was the same) by 0.02 eV (1.8%), and more held layers by 0.10 eV (8.0%), where the percentages are of those energies' mean size. The film is taken to be this form of the crystal, though it may grow in another, or be amorphous.", "method": "Plane-wave PAW DFT in our DFT code. rev-vdW-DF2 made the structures and vibrations, from starts that learned potentials proposed, and r²SCAN+rVV10, optB88-vdW and RPBE are single points on those structures. optB88-vdW is close kin to rev-vdW-DF2, so their agreement shows little, and RPBE has no dispersion, so it binds large fragments too weakly. A star marks what is adsorbed. Each fragment is alone in its cell on a clean face, where a film that grows is crowded and rough. Energies are electronic, with no zero-point energy unless they say so. The slab is Al80Cu30, with its lowest 60 atoms held, in a cell of 1.83 nm² by 25 Å, with a dipole correction. Its k-mesh is 2×2 shifted for structures and 3×3 for energies, which are extrapolated from a Gaussian smearing of 0.2 eV. Each energy had a search for lower electronic states. rev-vdW-DF2's also tested for a magnet, and the other methods have spin only where it found one. Wavenumbers are with the slab held still, so by the reduced mass the stretch of a bond to one of its atoms is too low, by up to about half where that atom is much the lighter. Reactants and products are each at their lowest found, and apart, from runs that aren't among those timed here. Free molecules and solids were relaxed in rev-vdW-DF2 too, in cells and meshes of their own, and each method has one cutoff for them and the slab. Atoms count as bonded within 1.22 times the sum of their covalent radii plus 0.1 Å, and hollows of different stacking aren't told apart.", "search": "The learned potential PET-MAD began 18 scans and 40 guesses with the bonds half made, and refined the lowest, which it also tried at 24 other places. Another learned potential climbed from 32 copies of the lowest tops. DFT tried 3 of the lowest paths, and a lower one may exist. Moves between sites and conformers are taken to be faster than the step. One calculator jumped between all these structures, which is the likely cause of any warning on its trajectory's energy.", "known_errors": ["Against 15 barriers of small molecules on Ru, Rh, Ir and NiAl, derived from measurements (three are those of functionals that match molecular beams, one of them RPBE), the mean absolute error was 0.41 eV (46% of the mean size) in rev-vdW-DF2, 0.50 (55%) in r²SCAN+rVV10, 0.35 (39%) in optB88-vdW and 0.16 (18%) in RPBE. On average rev-vdW-DF2 put the 7 from the gas 0.56 eV (77%) too low, the 5 splittings on the surface 0.29 eV (31%) too low and the 3 recombinations 0.28 eV (22%) too high. In rev-vdW-DF2, 29 differences between them of over 0.2 eV (0.87 on average) were 58% off, and 86% had the right sign. So rev-vdW-DF2 missed our pass mark (0.2 eV and 25%, with differences under 50% off and 85% right in sign). RPBE met it. Trends between faces are barely tested. No measured case had a halogen, a precursor or a large ligand, or was on Mo or a silicide.", "In all 26 whole reactions that were checked against tabulated enthalpies (of metal halides, carbonyls and RuO₄), all four methods put the way from the gaseous precursor to the film too far uphill, by a mean 1.6 to 1.9 eV a molecule (47% to 57% of the mean size). Their spread doesn't show this error, and how it's shared among the steps is unknown.", "A random 162 steps were searched again on PET-MAD alone, about three times as hard and from another seed. In rev-vdW-DF2 its top was over 0.1 eV lower (about 14% of a typical barrier) in 24, and that much higher in 11. Only 10 of the lower ones were converged saddles that lead to the products, and those were at most 0.5 eV lower.", "As a test of the program alone, VASP made r²SCAN+rVV10 single points on the same structures for 1099 steps of smaller fragments without spin. Its barriers differed from our DFT code's by a mean 0.004 eV (0.6% of their mean size), and by at most 0.03."], "outcome": "The top is a saddle that was converged on DFT's forces, with a negative curvature along its mode. DFT relaxations from its two sides gave the structures before and after it. Those could stop at 0.05 eV/Å, so either may be a shelf and no true minimum.", "top_above_the_reactants_eV": {"rev-vdW-DF2": 0.54, "r²SCAN+rVV10": 0.34, "optB88-vdW": 0.66, "RPBE": 0.57, "range": "0.32 eV, 61% of their mean size (0.32 eV without RPBE)"}, "top_above_the_free_molecule_eV": {"rev-vdW-DF2": -2.18, "r²SCAN+rVV10": -2.69, "optB88-vdW": -2.3, "RPBE": -0.52, "range": "2.17 eV, 113% of their mean size (0.51 eV without RPBE)", "signs": "agree"}, "reaction_energy_eV": {"rev-vdW-DF2": 0.0, "r²SCAN+rVV10": 0.11, "optB88-vdW": 0.01, "RPBE": -0.12, "range": "0.23 eV, of values near zero (0.11 eV without RPBE)", "signs": "differ, but only by RPBE's"}, "rates": {"about": "By transition-state theory, at kT/h over the highest in free energy of the top and the two sides, with no tunnelling, diffusion or count of equivalent paths. Where two fragments meet, a constant is per site, and is to be multiplied by both coverages. The adsorbate's atoms vibrate harmonically on a rigid slab, with imaginary modes and those under 50 cm⁻¹ raised to that, which understates the entropy of what is loosely bound.", "°C": [200, 300, 400], "forward": {"rev-vdW-DF2_zero_point_change_to_the_top_eV": -0.07, "rev-vdW-DF2_prefactor_over_the_top_at_300_°C_per_s": "1.0e+13", "log10_rate_constant_per_s": {"rev-vdW-DF2": [7.9, 8.8, 9.5], "r²SCAN+rVV10": [10.1, 10.7, 11.1], "optB88-vdW": [6.7, 7.8, 8.7], "RPBE": [7.6, 8.6, 9.3], "range": [3.4, 2.9, 2.4], "range_without_RPBE": [3.4, 2.9, 2.4]}}, "backward": {"rev-vdW-DF2_zero_point_change_to_the_top_eV": -0.03, "rev-vdW-DF2_prefactor_over_the_top_at_300_°C_per_s": "7.4e+12", "log10_rate_constant_per_s": {"rev-vdW-DF2": [7.3, 8.3, 9.0], "r²SCAN+rVV10": [10.7, 11.1, 11.4], "optB88-vdW": [6.2, 7.4, 8.2], "RPBE": [5.7, 7.0, 7.9], "range": [5.0, 4.1, 3.5], "range_without_RPBE": [4.5, 3.7, 3.2]}}, "from_the_gas": {"about": "Of an ideal gas that is trapped at every collision, and then either leaves or takes this step, on 15 sites a nm².", "collisions_per_site_and_s_at_10_Pa": [5300.0, 4800.0, 4400.0], "log10_chance_per_collision": {"rev-vdW-DF2": [0.0, 0.0, 0.0], "r²SCAN+rVV10": [0.0, 0.0, 0.0], "optB88-vdW": [0.0, 0.0, 0.0], "RPBE": [-0.6, -1.5, -2.1], "range": [0.6, 1.5, 2.1], "range_without_RPBE": [0.0, 0.0, 0.0]}}}, "in_rev-vdW-DF2": {"apart": {"AlH2(hfac)*": "H to 1 Al; O to 1 Al (×2); C to 1 Al", "AlH(hfac)*": "Al to 3 Al; O to 1 Al (×2); C to 1 Al", "H*": "H to 1 Al"}, "along_the_path": {"before": {"eV_against_the_top_on_the_structures_mesh": -0.4, "parting_Al1–H2_Å": 1.91, "bonded": "Al to 4 Al and 1 Cu; H to 1 Al; O to 1 Al (×2); C to 1 Al"}, "top": {"eV_against_the_top_on_the_structures_mesh": 0.0, "parting_Al1–H2_Å": 2.95, "bonded": "Al to 4 Al and 1 Cu; H to 1 Al; O to 1 Al (×2); C to 1 Al"}, "after": {"eV_against_the_top_on_the_structures_mesh": -0.25, "parting_Al1–H2_Å": 3.5, "bonded": "Al to 3 Al and 1 Cu; H to 2 Al; O to 1 Al (×2); C to 1 Al"}}, "at_the_top": {"bonds_to_the_slab_Å": {"Al1–Cu(s)": [2.53], "Al1–Al(s)": [2.79, 2.88, 3.06, 3.17], "H2–Al(s)": [1.64], "O4–Al(s)": [1.87], "C5–Al(s)": [2.15], "O9–Al(s)": [1.94]}, "own_bonds_Å": {"Al1–H3": 1.58, "Al1–O4": 1.91, "O4–C5": 1.47, "C5–C6": 1.48, "C6–C8": 1.34, "Al1–O9": 1.87, "C8–O9": 1.38, "C8–C10": 1.5, "C10–F11": 1.37, "C10–F12": 1.35, "C10–F13": 1.35, "C5–C14": 1.52, "C14–F15": 1.35, "C14–F16": 1.38, "C14–F17": 1.35}, "bader_charge_e": -2.03, "bader_charges_e": {"Al1": 2.11, "O4": -1.42, "C5": -0.04, "C6": -0.01, "C8": 0.49, "O9": -1.45, "C10": 1.73, "F11": -0.64, "F12": -0.63, "F13": -0.62, "C14": 1.69, "F15": -0.64, "F16": -0.68, "F17": -0.62}, "work_function_eV": {"clean": 4.06, "with_it": 4.37}, "d_band_centre_of_the_bonded_atoms_when_clean_eV": -3.81, "largest_move_of_a_slab_atom_Å": 0.53, "wavenumbers_cm-1": "460i 35 38 51 55 70 79 104 126 153 187 210 224 261 273 289 309 320 357 384 421 442 479 491 499 508 540 553 581 593 617 654 681 733 777 826 855 923 990 1023 1052 1089 1095 1128 1178 1266 1299 1625 1655 1890 3107", "structure_Å": "Al1 0.00 0.00 1.66; H2 -1.75 2.37 1.46; H3 0.25 0.90 2.93; O4 1.19 -1.48 1.57; C5 0.94 -2.86 2.03; C6 -0.28 -3.00 2.85; H7 -0.29 -3.83 3.56; C8 -1.36 -2.21 2.78; O9 -1.45 -1.15 1.89; C10 -2.56 -2.36 3.66; F11 -3.70 -2.55 2.92; F12 -2.45 -3.40 4.50; F13 -2.78 -1.24 4.39; C14 2.12 -3.25 2.90; F15 2.07 -4.57 3.22; F16 3.34 -3.04 2.28; F17 2.20 -2.56 4.06; Cu(s) -0.19 0.34 -0.85; Al(s) -2.10 1.71 0.01; Al(s) 1.42 2.13 -0.03; Al(s) -1.92 -1.39 0.03; Al(s) 1.70 -1.22 -0.20; Al(s) 0.63 -4.02 0.24"}}, "notes": ["Whatever has over nine atoms other than H is in a wider cell than the rest. Each energy is taken against its own cell's clean slab.", "No barrier was sought between the gas and its adsorbed state."], "run_times": ["a search for a fragment's poses with the learned potential PET-MAD (127 atoms): 1,355 s on 16 vCPUs (AMD EPYC).", "a search for a step's saddles with the learned potential PET-MAD (127 atoms): 2,050 s on 16 vCPUs (AMD EPYC).", "rev-vdW-DF2 search for a saddle and its ends in our DFT code, with the learned potential PET-MAD choosing the steps, 2 runs (127 atoms): 773 to 1,377 s each on 16 vCPUs (AMD EPYC).", "rev-vdW-DF2 relaxation of a slab in our DFT code (110 atoms): 31 s on 16 vCPUs (AMD EPYC).", "rev-vdW-DF2 single point on a slab in our DFT code, with a search for lower electronic states, 3 runs (110 to 127 atoms): 31 to 378 s each on 16 vCPUs (AMD EPYC).", "r²SCAN+rVV10 single point on a slab in our DFT code, with a search for lower electronic states, 2 runs (110 to 127 atoms): 165 to 334 s each on 16 vCPUs (AMD EPYC).", "optB88-vdW single point on a slab in our DFT code, with a search for lower electronic states, 2 runs (110 to 127 atoms): 66 to 148 s each on 16 vCPUs (AMD EPYC).", "RPBE single point on a slab in our DFT code, with a search for lower electronic states, 2 runs (110 to 127 atoms): 41 to 108 s each on 16 vCPUs (AMD EPYC).", "searches for saddles and their ends with a learned potential, and not DFT (127 atoms): 35 s on one shared H100.", "rev-vdW-DF2 force constants of an adsorbate by finite differences in our DFT code, 3 runs (127 atoms): 951 to 1,419 s each on 16 vCPUs (AMD EPYC)."]}